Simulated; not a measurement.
{"material": "amorphous La₀.₇Al₀.₃O₁.₅ on InSb", "family": "amorphous insulators on silicon, germanium and other cubic channels", "design": {"channel": "InSb", "host": "La", "guest": "Al", "share": 0.3, "nitrogen": 0}, "what": "one cell of amorphous La₀.₇Al₀.₃O₁.₅", "formula": "Al12La28O60", "method": "Quenched from the melt with the learned potential PET-MAD, which also gave the vibrations, and relaxed with its cell in r²SCAN (our DFT code). The gap with vibrations is from one snapshot, so its difference from the gap at rest is noisy. A gap is at Γ. It passes over one filled level for every 20 anions, and up to as many empty ones that are spread over fewer than ten atoms. The optical permittivity is from r²SCAN in VASP.", "check_against_measurements": {"summary": "This method failed its check, against internal photoemission from one group on 12 channels and photoemission from seven groups on silicon. Between channels, a change in the insulator's conduction edge over the channel's valence edge was 0.68 eV off (root mean square), where 0.5 was allowed and predicting no change gives 0.70. A change of insulator was 0.69 eV off for electrons, against 0.64, and 0.87 for holes, against 0.92. Without silica, both were about twice as far off as predicting no change. Against internal photoemission, the conduction edges of insulators other than silica lay 0.5 eV too low on silicon, on average, and 0.5 eV too high on germanium. Barriers for holes were 0.7 eV too high on average, and Al₂O₃'s and HfO₂'s on silicon 0.9 to 2.3 eV too high. Nine of the alloy channels weren't compared, SiGe among them. The channel's gap, which the barrier for electrons subtracts, is unchecked, as are the density, the permittivity and the bonds.", "properties": {}}, "caveats": ["By our own rule, a cell is partly crystallised if its cations' strongest Bragg peak is over half a perfect crystal's. Glassy ones have 0.15 to 0.4 of it, and some lie between.", "The hybrid's gaps of these glasses can miss those of real films by about 2 eV either way. Silica's is 9.9 eV against a measured 8.9 (Afanas'ev and Stesmans, 2000)."], "quench_ps": 14.1, "partly_crystallised": false, "density_g_cm3": 5.325, "optical_permittivity_zz": 3.733, "gap_ev": {"r2scan": 3.914, "hse06": 4.902, "dielectric_dependent_pbe0": 5.795, "dielectric_dependent_pbe0_with_vibrations": 5.449}, "cations": {"Al": {"anions_around": 4.0, "median_bond_angstrom": 1.758}, "La": {"anions_around": 6.464, "median_bond_angstrom": 2.479}}, "largest_force_left_ev_angstrom": 0.036, "structure_from_learned_potential": {"lattice_angstrom": [[11.695, 0.0, 0.0], [0.0, 11.695, 0.0], [0.0, 0.0, 11.695]], "sites_fractional": [["O", 0.246, 0.1941, 0.5123], ["La", 0.9805, 0.6652, 0.929], ["O", 0.5575, 0.2528, 0.8392], ["O", 0.6125, 0.4584, 0.4655], ["La", 0.5403, 0.3583, 0.2862], ["La", 0.1757, 0.7358, 0.3679], ["O", 0.3034, 0.8115, 0.6559], ["La", 0.8931, 0.7209, 0.2359], ["O", 0.5643, 0.8326, 0.2949], ["O", 0.7003, 0.2455, 0.383], ["Al", 0.7169, 0.5391, 0.3878], ["O", 0.8277, 0.1459, 0.0777], ["La", 0.5573, 0.7392, 0.5024], ["O", 0.7662, 0.0575, 0.8539], ["O", 0.3587, 0.3879, 0.3969], ["Al", 0.7198, 0.7576, 0.0171], ["Al", 0.7788, 0.7723, 0.7529], ["La", 0.1566, 0.2257, 0.6973], ["O", 0.0398, 0.8569, 0.9435], ["La", 0.903, 0.0655, 0.7002], ["O", 0.8874, 0.4108, 0.126], ["O", 0.2249, 0.0543, 0.1814], ["La", 0.3823, 0.4303, 0.9592], ["Al", 0.4007, 0.9381, 0.9807], ["O", 0.7844, 0.8131, 0.896], ["O", 0.4361, 0.0729, 0.0426], ["O", 0.9456, 0.2637, 0.6728], ["O", 0.0549, 0.1426, 0.8798], ["O", 0.7527, 0.6692, 0.4534], ["La", 0.7842, 0.3169, 0.5477], ["La", 0.8866, 0.9775, 0.9988], ["O", 0.2917, 0.8975, 0.3754], ["Al", 0.6754, 0.915, 0.2369], ["O", 0.7856, 0.9344, 0.338], ["O", 0.6118, 0.0495, 0.2165], ["O", 0.4427, 0.3246, 0.6148], ["O", 0.3167, 0.2619, 0.8319], ["O", 0.0523, 0.3692, 0.3389], ["O", 0.2285, 0.5915, 0.4843], ["La", 0.412, 0.9979, 0.2431], ["La", 0.9399, 0.2849, 0.9702], ["Al", 0.5381, 0.4509, 0.5979], ["Al", 0.4381, 0.2327, 0.7476], ["O", 0.0042, 0.6129, 0.3577], ["O", 0.5926, 0.6859, 0.0193], ["O", 0.8458, 0.6386, 0.7466], ["La", 0.2541, 0.59, 0.6826], ["O", 0.7411, 0.8689, 0.1127], ["La", 0.1375, 0.1861, 0.3145], ["La", 0.1583, 0.8758, 0.7753], ["O", 0.0625, 0.6863, 0.1255], ["O", 0.2561, 0.3499, 0.0814], ["O", 0.7781, 0.3697, 0.8888], ["O", 0.8231, 0.6562, 0.0595], ["O", 0.9665, 0.1042, 0.3567], ["O", 0.1198, 0.0233, 0.6566], ["O", 0.6381, 0.7823, 0.7008], ["La", 0.3256, 0.9827, 0.5554], ["Al", 0.9745, 0.4756, 0.4083], ["O", 0.0795, 0.6841, 0.7317], ["O", 0.5284, 0.9348, 0.541], ["O", 0.4989, 0.8911, 0.8798], ["Al", 0.3737, 0.2663, 0.4856], ["O", 0.0603, 0.2388, 0.1339], ["O", 0.6584, 0.4019, 0.676], ["La", 0.5998, 0.9881, 0.7357], ["O", 0.4771, 0.5795, 0.6405], ["Al", 0.3235, 0.5326, 0.3827], ["La", 0.8517, 0.2614, 0.2442], ["O", 0.2605, 0.5828, 0.2526], ["La", 0.509, 0.6827, 0.8305], ["O", 0.5705, 0.4868, 0.8863], ["O", 0.4836, 0.4745, 0.1274], ["O", 0.1498, 0.4213, 0.7049], ["La", 0.1616, 0.867, 0.1001], ["O", 0.4447, 0.6232, 0.3831], ["O", 0.3352, 0.6024, 0.8738], ["La", 0.4714, 0.6682, 0.1892], ["O", 0.6556, 0.3007, 0.1382], ["La", 0.1052, 0.4637, 0.15], ["O", 0.4327, 0.0952, 0.6928], ["O", 0.3757, 0.8469, 0.1044], ["O", 0.9478, 0.4982, 0.5537], ["O", 0.9972, 0.8429, 0.4093], ["O", 0.2573, 0.9548, 0.9364], ["La", 0.93, 0.7089, 0.5581], ["La", 0.639, 0.0694, 0.436], ["La", 0.6996, 0.4875, 0.0611], ["Al", 0.9366, 0.9599, 0.3309], ["O", 0.8621, 0.8668, 0.6697], ["Al", 0.6462, 0.3756, 0.8212], ["O", 0.7362, 0.1193, 0.6007], ["O", 0.0362, 0.4752, 0.9423], ["O", 0.977, 0.9138, 0.189], ["O", 0.8301, 0.4392, 0.3763], ["La", 0.6304, 0.1461, 0.0255], ["La", 0.964, 0.4607, 0.7412], ["O", 0.4541, 0.17, 0.3988], ["La", 0.2216, 0.1643, 0.0094], ["O", 0.6624, 0.5591, 0.2515]]}, "structure_after_r2scan": {"lattice_angstrom": [[11.816, -0.168, -0.258], [-0.168, 11.409, -0.076], [-0.258, -0.076, 11.976]], "sites_fractional": [["O", 0.249, 0.1935, 0.4977], ["La", 0.9425, 0.6469, 0.9718], ["O", 0.5612, 0.23, 0.8254], ["O", 0.622, 0.4572, 0.4743], ["La", 0.5433, 0.3476, 0.2815], ["La", 0.1827, 0.7447, 0.4002], ["O", 0.2527, 0.8108, 0.5848], ["La", 0.8948, 0.7184, 0.2642], ["O", 0.5645, 0.8359, 0.2833], ["O", 0.7112, 0.2481, 0.3903], ["Al", 0.7179, 0.5334, 0.3879], ["O", 0.8285, 0.148, 0.0821], ["La", 0.5725, 0.7372, 0.4969], ["O", 0.7575, 0.0494, 0.8612], ["O", 0.3656, 0.3806, 0.3808], ["Al", 0.7029, 0.7715, 0.0307], ["Al", 0.7981, 0.7761, 0.7671], ["La", 0.1672, 0.239, 0.671], ["O", 0.0359, 0.8271, 0.9498], ["La", 0.9034, 0.0789, 0.7248], ["O", 0.8857, 0.4294, 0.1204], ["O", 0.2222, 0.057, 0.1626], ["La", 0.3663, 0.4393, 0.9416], ["Al", 0.3936, 0.9251, 0.9697], ["O", 0.7767, 0.7929, 0.9096], ["O", 0.4368, 0.0631, 0.0341], ["O", 0.964, 0.2761, 0.6967], ["O", 0.0184, 0.1072, 0.9132], ["O", 0.7595, 0.6721, 0.4436], ["La", 0.793, 0.3269, 0.5575], ["La", 0.8932, 0.977, 0.0062], ["O", 0.2854, 0.9104, 0.3523], ["Al", 0.6702, 0.9286, 0.2305], ["O", 0.7856, 0.9362, 0.3282], ["O", 0.6062, 0.066, 0.2283], ["O", 0.443, 0.3259, 0.6103], ["O", 0.3192, 0.2584, 0.8216], ["O", 0.0538, 0.3727, 0.3408], ["O", 0.2383, 0.5675, 0.4773], ["La", 0.4119, 0.9983, 0.2277], ["La", 0.9332, 0.2916, 0.9738], ["Al", 0.5474, 0.4507, 0.5996], ["Al", 0.436, 0.2287, 0.741], ["O", 0.0125, 0.6215, 0.3873], ["O", 0.5824, 0.6843, 0.0227], ["O", 0.8557, 0.6362, 0.7562], ["La", 0.2747, 0.6068, 0.6636], ["O", 0.7067, 0.9093, 0.0925], ["La", 0.1376, 0.1831, 0.3019], ["La", 0.1279, 0.8721, 0.7735], ["O", 0.0497, 0.6738, 0.142], ["O", 0.247, 0.3468, 0.0568], ["O", 0.7596, 0.3568, 0.911], ["O", 0.7984, 0.6773, 0.0977], ["O", 0.9672, 0.1136, 0.3522], ["O", 0.106, 0.0448, 0.6835], ["O", 0.6659, 0.7952, 0.696], ["La", 0.3318, 0.9879, 0.5359], ["Al", 0.9823, 0.4758, 0.417], ["O", 0.0861, 0.6762, 0.6963], ["O", 0.5267, 0.9298, 0.5396], ["O", 0.4906, 0.8853, 0.8688], ["Al", 0.3791, 0.2661, 0.4772], ["O", 0.055, 0.249, 0.1389], ["O", 0.6618, 0.3989, 0.6833], ["La", 0.5966, 0.9961, 0.7368], ["O", 0.4934, 0.5873, 0.6339], ["Al", 0.3289, 0.5291, 0.3744], ["La", 0.8528, 0.2714, 0.2446], ["O", 0.2663, 0.5837, 0.2482], ["La", 0.5355, 0.6792, 0.8258], ["O", 0.5601, 0.4731, 0.8806], ["O", 0.4754, 0.4675, 0.1157], ["O", 0.1832, 0.4361, 0.7144], ["La", 0.1602, 0.852, 0.1026], ["O", 0.4478, 0.6267, 0.3834], ["O", 0.3548, 0.6207, 0.8514], ["La", 0.4641, 0.6636, 0.1876], ["O", 0.656, 0.2982, 0.1409], ["La", 0.1127, 0.4622, 0.1552], ["O", 0.4224, 0.0901, 0.6835], ["O", 0.369, 0.8369, 0.094], ["O", 0.949, 0.4846, 0.5584], ["O", 0.9908, 0.8535, 0.4192], ["O", 0.2495, 0.9423, 0.9261], ["La", 0.931, 0.7117, 0.5655], ["La", 0.6443, 0.0701, 0.4386], ["La", 0.6827, 0.4847, 0.0645], ["Al", 0.9354, 0.9655, 0.3311], ["O", 0.9063, 0.8672, 0.7114], ["Al", 0.6417, 0.3634, 0.8224], ["O", 0.741, 0.1234, 0.6073], ["O", 0.0409, 0.4769, 0.9481], ["O", 0.9765, 0.9106, 0.1967], ["O", 0.8373, 0.4475, 0.3731], ["La", 0.6354, 0.1345, 0.0238], ["La", 0.004, 0.486, 0.7468], ["O", 0.4582, 0.162, 0.4047], ["La", 0.2149, 0.1554, 0.9956], ["O", 0.6476, 0.5374, 0.2586]]}, "run_times": ["r²SCAN and HSE06 on the channel's crystal in our DFT code (8 atoms): 59 s on 16 vCPUs (AMD EPYC).", "melt, quench and vibrations of the glass with PET-MAD, 6 runs (100 atoms): 1,392 to 1,941 s each on 4 vCPUs (AMD EPYC).", "r²SCAN relaxation of the glass in our DFT code, 6 runs (100 atoms): 110 to 1,092 s each on 16 vCPUs (AMD EPYC, Intel Xeon).", "levels of the glass in our DFT code, once with HSE06 and twice with dielectric-dependent PBE0, 6 runs (100 atoms): 223 to 820 s each on 16 vCPUs (AMD EPYC, Intel Xeon).", "melt and quench of the insulator on the channel with PET-MAD, 10 runs (275 atoms): 590 to 1,672 s each on 16 vCPUs (AMD EPYC, Intel Xeon).", "r²SCAN relaxation of the stack in our DFT code, 10 runs (275 atoms): 426 to 1,100 s each on 16 vCPUs (AMD EPYC)."]}